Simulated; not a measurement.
{"formula": "Eu(OH)3", "space_group": "P6_3/m", "property": "Mössbauer parameters", "of": {"nucleus": "151Eu"}, "method": {"name": "r²SCAN", "program": "dft", "known_error": "In our tests its isomer shifts missed 26 measured ones by 1.3 mm/s on average, of a range of 14."}, "notes": ["The parameters are for atoms at rest. Velocities are for the γ ray of 21.54 keV. The coupling is eQVzz, for the ground level's tabulated quadrupole moment Q of +903 mb (Stone, IAEA, INDC(NDS)-0833, 2021).", "The isomer shift is against EuF₃, from the density at the nucleus by a straight line that is fitted to the measured shifts of 26 sites. It spreads the shifts of Eu(II) about half as widely again as they are measured. For Eu(III) it has held only in oxides and a fluoride. Beside Cl and Br, r²SCAN left that ion partly divalent, and its shift 4 mm/s too low. We haven't compared this nucleus's calculated couplings with measured ones.", "Spin–orbit coupling is left out, which can move the gradients at and beside Eu. In our tests it moved some heavy elements' by next to nothing, and Bi's in Bi₂Se₃ by over half.", "The gradients are those of the magnetic state, whose order, uneven filling of the orbitals or slight distortion can give a site a gradient or an asymmetry that the structure's symmetry forbids.", "The line was fitted to shifts from −13.6 to +0.8 mm/s, so one outside that range may be further off.", "The remaining notes are on the crystal's structure and ground state.", "r²SCAN puts Eu's filled 4f levels too high, which narrows the gap of a compound of divalent Eu or closes it, and its volume can be 5% too small. It also binds trivalent Eu too weakly, by about 0.6 eV for each Eu atom beyond its usual error, in our test against measurement.", "Beside the open 4f shell of trivalent Ce, Eu or Yb, the gap in r²SCAN usually opens at the 4f levels, and was 4 to 8 times too narrow in our tests on five oxides.", "r²SCAN can choose the wrong magnetic order, or give one to a crystal that really has none."], "caution": "The crystal's structure or ground state is in some doubt; see the notes after the results.", "values": {"sites": {"Eu": {"isomer_shift_mm_per_s": 1.6, "quadrupole_coupling_mm_per_s": null}}}, "structure": {"cell": {"a": 6.36, "c": 3.643}, "sites": [["Eu", "2c", "1/3", "2/3", 0.25], ["O", "6h", 0.3935, 0.0833, 0.25], ["H", "6h", 0.2762, 0.137, 0.25]], "relaxed_in": "r²SCAN", "starting_structure": "a calculated one from the Alexandria database"}, "ground_state": {"method": "r²SCAN", "program": "dft", "energy_above_hull_meV_per_atom": 0, "magnetic_order": "ferromagnetic", "kind_of_order_is_decided_in_this_method": false}, "notes_on_the_results": {"notes": ["At Eu the calculation gives a quadrupole coupling eQVzz of −8.95 mm/s, from Vzz = −7.12 along c and η = 0.13, with Vzz in 10²¹ V/m².", "No quadrupole coupling is given as a value, since the f shell isn't half full, and this calculation can't be relied on for which of its orbitals are filled.", "No hyperfine field is given, since in our tests at Eu and Gd its contact part was 3 to 8 times the whole measured field.", "The remaining notes are on the crystal's structure and ground state.", "Learned potentials relaxed some other structures of this formula and put them higher, and DFT didn't calculate them, so one may still be lower.", "Its Eu has a moment of about 6 μB, which marks it as trivalent, or nearly so. The real trivalent ion has no moment in its ground state, since its orbital moment, which is left out here, cancels its spin. r²SCAN also puts its one empty majority-spin 4f level at or just above the Fermi level, which closes any real gap or makes it far too narrow.", "The magnetic order is undecided, since the lowest states are too close to rank with confidence.", "A distortion to a lower symmetry strains the crystal by up to 0.5% and shifts atoms by up to 0.04 Å, which is averaged out in the structure that is given."]}, "run_times": {"this_property": ["r²SCAN single point with electric field gradients (14 atoms, 288 k-points, spin-polarised): 22 s on 16 vCPUs (AMD EPYC)."]}}